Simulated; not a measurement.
{"formula": "ZrPd2Al5", "space_group": "I4/mmm", "property": "orbital make-up of the electronic states", "method": {"name": "r²SCAN, with Löwdin's projections of the states", "program": "our DFT code", "known_error": "In our tests on 61 crystals, our DFT code and VASP agreed within 0.05 eV on a centre and 1 point on a share nine times in ten, but another choice of orbitals often changes a share by 10 to 60% of itself, and typically moves a centre by 0.1 eV, or by 0.3 for an early metal's d and 0.7 for a metal's p."}, "notes": ["Our DFT code projects the states on free atoms' orbitals, made orthogonal by Löwdin's method, and our own script averages over energy, so counts and shares are approximate.", "A shell's centre is the mean energy of the middle 80% of its filled states, over all its element's atoms, and its marks are the means around their 10% and 90% points. Its count includes its share of the bonds, so a formally empty shell has one too.", "Energies are from the Fermi level, and states are counted down to −12 eV, or −17 for Zr 4d and Al 3p. A shell may have gaps between its marks, so its centre is a mean and needn't be a level. Weight in a distant band can pull a mark far out, and the centre too.", "Densities of states are of both spins, and are converged to about 5%, except beside narrow peaks and in dips. Those at the Fermi level are averaged over about 0.1 eV, so beside a steep edge they take in its tail.", "The rest of the states lies in shells that aren't named, such as most elements' outer s, or in no orbital, as between the atoms. Most metals' empty p shells aren't projected on, so their neighbours' counts and shares take in part of that weight."], "structure": {"cell": {"a": 4.097, "c": 15.036}, "sites": [["Zr", "2a", 0, 0, 0], ["Pd", "4e", 0, 0, 0.2369], ["Al", "2b", 0, 0, 0.5], ["Al", "8g", 0, 0.5, 0.139]], "relaxed_in": "r²SCAN", "starting_structure": "a calculated one, made by putting other elements into a structure from the Materials Project or the Crystallography Open Database and relaxing it with the learned potential PET-OMat"}, "values": {"filled_shells": {"Zr 4d": {"electrons_per_atom": 3.5, "centre_eV": -2.38, "lower_mark_eV": -5.6, "upper_mark_eV": -0.6}, "Pd 4d": {"electrons_per_atom": 9.3, "centre_eV": -4.32, "lower_mark_eV": -6.2, "upper_mark_eV": -2.5}, "Al 3p": {"electrons_per_atom": 2.1, "centre_eV": -3.97, "lower_mark_eV": -7.9, "upper_mark_eV": -1.1}}, "states_at_the_fermi_level_per_eV_per_atom": 0.18, "mean_states_per_eV_per_atom_in_ranges_from_the_fermi_level": {"−1.5 to 0 eV": 0.33, "−0.3 to 0 eV": 0.2, "0 to 0.3 eV": 0.19, "0 to 1.5 eV": 0.3}, "shares_at_the_fermi_level_percent": {"Al 3p": 43, "Pd 4d": 23, "Zr 4d": 18, "the rest": 16}, "states_at_the_fermi_level_per_eV_per_atom_of_its_element": {"Zr 4d": 0.27, "Pd 4d": 0.17, "Al 3p": 0.13}}, "ground_state": {"method": "r²SCAN", "program": "our DFT code", "energy_above_hull_meV_per_atom": 0, "magnetic_order": "none"}, "notes_on_the_results": {"notes": ["Within 1.5 eV of the Fermi level the density of states, per eV and atom and averaged over about 0.1 eV, is highest (0.50) at the lower end of that range. Within 1.5 eV of the Fermi level it is lowest (0.18) at the Fermi level."]}, "run_times": {"this_property": ["Our DFT code, r²SCAN single point with density of states (8 atoms, 9×9×9 k-mesh, 17×17×17 k-mesh for the density of states): 7 s on 16 vCPUs (AMD EPYC)."]}}